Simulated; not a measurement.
{"formula": "YGe2TaO8", "space_group": "I-4m2", "property": "Bader charges", "method": {"name": "r²SCAN, with Bader's analysis of the density", "program": "our DFT code", "known_error": "In our tests on over 100 crystals, our DFT code's and VASP's mean charges of an element differed by 0.01 e in the median, and by about 0.3 e at most, in perchlorates, where our DFT code's match a calculation with all the electrons."}, "notes": ["A Bader charge is not an oxidation state: in a salt it's usually smaller, and in an alloy it also counts how the atoms share the space.", "Our own script averages the atoms' charges, and gives any maximum of the density on a bond between two like atoms of a non-metal or metalloid to those atoms.", "The values leave out spin–orbit coupling.", "The remaining notes are on the crystal's structure and ground state.", "In a wide-gap oxide of Ti, V, Nb, Ta, Mo or W, the gap in r²SCAN is typically 0 to 15% below the measured edge of absorption, by our tests."], "structure": {"cell": {"a": 6.77, "c": 6.211}, "sites": [["Y", "2a", 0, 0, 0], ["Ge", "2b", 0, 0, 0.5], ["Ge", "2c", 0, 0.5, 0.25], ["Ta", "2d", 0, 0.5, 0.75], ["O", "8i", 0.1994, 0, 0.3196], ["O", "8i", 0.3245, 0, 0.9551]], "relaxed_in": "r²SCAN", "starting_structure": "a calculated one from the Alexandria database"}, "values": {"mean_charges_e": {"Y": 2.3, "Ge": 2.46, "Ta": 3.11, "O": -1.29}, "mean_basin_volumes_Å3": {"Y": 11.2, "Ge": 8.0, "Ta": 8.9, "O": 13.3}}, "ground_state": {"method": "r²SCAN", "program": "our DFT code", "energy_above_hull_meV_per_atom": 100, "magnetic_order": "none"}, "run_times": {"this_property": ["Our DFT code, r²SCAN single point with Bader charges (12 atoms, 256 k-points): 16 s on 4 vCPUs (AMD EPYC)."]}}